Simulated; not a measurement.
{"formula": "Ta2V3Ge", "space_group": "P6_3/mmc", "property": "relaxed structure and formation energy", "method": {"name": "r²SCAN", "program": "dft", "known_error": "On alloys and other crystals with few anions or none in our tests, it missed measured formation enthalpies by 0.05 eV per atom and volumes by 1.5% on average. Its competing phases and elements may have used any of our builds. Put on one zero, their energies agreed within 0.13 meV per atom in nine of ten, but about one magnetic run in fifty ended in another state."}, "notes": ["A learned potential took the relaxation's first steps, and DFT finished it. No distortion of lower symmetry was looked for, except any that an order of spins or orbitals brings, so the crystal may be unstable against one.", "The values with spin–orbit coupling rest on a further run, with no atom moved. All the others leave it out.", "The hull is built from a list of measured and predicted phases of these elements, in the same method. Most of those were relaxed by a learned potential and then loosely by DFT, which in a few left the potential's cell as it was.", "In our tests the cohesive energies of 22 transition metals missed by 0.4 eV per atom on average, and a compound carries its elements' errors in proportion.", "The states at the Fermi level are averaged over about 0.1 eV.", "The formation energy is relative to bcc Ta, bcc V and diamond Ge.", "Our list of phases has no other structure of this formula, so none was compared.", "The relaxed crystal is itself among the listed phases, one from the Materials Project."], "structure": {"cell": {"a": 4.966, "c": 8.381}, "sites": [["Ta", "4f", "1/3", "2/3", 0.0619], ["V", "6h", 0.8271, 0.6542, 0.25], ["Ge", "2a", 0, 0, 0]], "relaxed_in": "r²SCAN", "before_relaxation": {"source": "a calculated one from the Materials Project", "space_group": "P6_3/mmc", "cell": {"a": 4.969, "c": 8.387}, "sites": [["Ta", "4f", "1/3", "2/3", 0.0617], ["V", "6h", 0.8273, 0.6546, 0.25], ["Ge", "2a", 0, 0, 0]]}}, "values": {"formation_energy_eV_per_atom": -0.287, "energy_above_hull_meV_per_atom": 18, "cohesive_energy_eV_per_atom": 5.92, "band_gap_eV": 0.0, "states_at_fermi_level_per_eV_per_atom": 1.14, "unenhanced_sommerfeld_coefficient_mJ_per_K2_per_mol_of_atoms": 2.68, "density_g_per_cm3": 10.9, "volume_Å3_per_atom": 14.92, "magnetic_order": "none", "formation_energy_with_spin_orbit_eV_per_atom": -0.29, "band_gap_with_spin_orbit_eV": 0.0, "states_at_fermi_level_with_spin_orbit_per_eV_per_atom": 1.14, "dimensions_of_bonding": 3, "is_polar": false, "nearest_neighbours_Å": {"V–V": 2.39, "V–Ge": 2.57, "Ta–Ge": 2.91}, "neighbours": {"Ta": "3 Ge at 2.91 Å, 9 V (6 at 2.94 and 3 at 2.96 Å) and 4 Ta (3 at 3.05 and 1 at 3.15 Å)", "V": "4 V (2 at 2.39 and 2 at 2.58 Å), 2 Ge at 2.57 Å and 6 Ta (4 at 2.94 and 2 at 2.96 Å) [icosahedron]", "Ge": "6 V at 2.57 Å and 6 Ta at 2.91 Å [icosahedron]"}, "lowest_mixture_of_other_formulas": [{"formula": "TaV2", "space_group": "P6_3/mmc", "share_of_atoms": 0.5, "formation_energy_eV_per_atom": -0.136, "structure_is_by_analogy": true}, {"formula": "TaVGe", "space_group": "Pnma", "share_of_atoms": 0.5, "formation_energy_eV_per_atom": -0.473, "structure_is_by_analogy": true}], "energy_above_that_mixture_meV_per_atom": 18}, "notes_on_the_results": {"notes": ["The TaV₂ in the mixture lies 15 meV per atom below a measured form, which is in space group Fd-3m (COD 1527465).", "No lower state came from starting with parallel or opposed spins."]}, "run_times": {"relaxation_and_ground_state": ["r²SCAN single point, 9 runs: from 5 s (12 atoms, 240 k-points, light settings) to 1.8 min (24 atoms, 120 k-points, spin-polarised, light settings) on 4 vCPUs, summing to 4.5 min.", "r²SCAN single point, 3 runs (spin-polarised, light settings): from 4 s (12 atoms, 245 k-points) to 23 s (24 atoms, 120 k-points) on 16 vCPUs (AMD EPYC), summing to 44 s.", "r²SCAN relaxation (12 atoms, 320 k-points, 5 steps): 18 s on 4 vCPUs (Intel Xeon 6975P-C).", "r²SCAN single point with band energies (12 atoms, 320 k-points, bands at 125 k-points): 18 s on 4 vCPUs (Intel Xeon 6975P-C).", "r²SCAN single point with density of states (12 atoms, 144 k-points, 1,152-point k-mesh for the density of states): 17 s on 4 vCPUs (Intel Xeon 6975P-C).", "r²SCAN+SOC single point with density of states (12 atoms, 144 k-points, 1,152-point k-mesh for the density of states): 18 s on 16 vCPUs (AMD EPYC).", "Together these used 38 vCPU-minutes."]}}